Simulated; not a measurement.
{"formula": "RbMnCl3·2H2O", "space_group": "P-1", "property": "effective masses", "method": {"name": "r²SCAN+U without spin–orbit coupling or phonons, as the bare bands' conductivity masses, averaged over each edge's carriers at 300 K", "program": "The DFT code and BoltzTraP2 26.3.1"}, "notes": ["A carrier's mass is the harmonic mean over directions.", "The distance to the next band is the least at one k-point, among the states within 0.1 eV of the edge.", "The moments are held in their order, which a real crystal may have lost at 300 K. Another order, even of nearly the same energy, can halve or double a heavy mass.", "Values are capped at 50 mₑ. A heavier mass is only rough, and the interpolation's noise can make it far too light.", "These masses can depend strongly on the U, and with the same U two codes differed by a quarter in one of our tests. Real carriers in such a crystal may hop as small polarons, which are left out.", "The remaining notes are on the crystal's structure and ground state.", "In our tests on five chlorides and bromides, the gap in r²SCAN with a U was up to 1.5 eV too narrow.", "r²SCAN+U can choose the wrong magnetic order, or give one to a crystal that really has none."], "caution": "Some of these results are doubtful; see the notes after them.", "structure": {"cell": {"a": 6.57, "b": 7.039, "c": 8.996, "alpha": 91.42, "beta": 108.14, "gamma": 113.24}, "sites": [["Rb", "2i", 0.235, 0.4219, 0.1791], ["Mn", "2i", 0.0054, 0.1689, 0.6707], ["O", "2i", 0.2232, 0.032, 0.8222], ["O", "2i", 0.2274, 0.7194, 0.4944], ["H", "2i", 0.2438, 0.0172, 0.9328], ["H", "2i", 0.2141, 0.6686, 0.5926], ["H", "2i", 0.3632, 0.0333, 0.8059], ["H", "2i", 0.3941, 0.7727, 0.5078], ["Cl", "2i", 0.2614, 0.2075, 0.5022], ["Cl", "2i", 0.2481, 0.5354, 0.818], ["Cl", "2i", 0.2533, 0.9204, 0.1616]], "relaxed_in": "r²SCAN+U (U = 1.7 eV on Mn)", "starting_structure": "a calculated one from the Alexandria database"}, "values": {"electron_mass_mₑ": 0.46, "electron_masses_by_direction_mₑ": {"at 16° from a": 0.42, "at 19° from [1−11]": 0.47, "at 24° from the normal to the ac plane": 0.5}, "electron_density_of_states_mass_mₑ": 0.45, "effective_density_of_conduction_states_at_300_K_per_cm3": 7.5e+18, "distance_to_the_next_conduction_band_of_its_spin_eV": 0.13, "hole_mass_mₑ": 31, "hole_masses_by_direction_mₑ": {"at 7° from [011]": 18, "at 16° from [110]": 31, "at 21° from [101]": "over 50"}, "hole_density_of_states_mass_mₑ": 13, "effective_density_of_valence_states_at_300_K_per_cm3": 1.2e+21, "distance_to_the_next_valence_band_of_its_spin_eV": 0.13}, "ground_state": {"method": "r²SCAN+U", "program": "dft", "energy_above_hull_meV_per_atom": 0, "magnetic_order": "antiferromagnetic"}, "notes_on_the_results": {"notes": ["Holes: 18.0 mₑ at 7° from [011], 31.2 at 16° from [110] and 120 at 21° from [101], with a harmonic mean of 31.3. Their density-of-states mass, with all bands and valleys, is 13.1 mₑ. At the edge's own wavevector, the next band of its spin lies 0.20 eV lower. Among the states within 0.1 eV of the edge, that vertical distance falls to about 0.13 eV.", "The magnetic cell is twice as large as the crystal's primitive cell. That folds the bands, so the next band can be the same one, brought from another wavevector.", "The remaining notes are on the crystal's structure and ground state.", "The crystal's relaxation moved far from the starting structure."], "on_the_method": {"known_error": "We have no test on magnets or on bands as narrow as its holes', whose masses depend strongly on the functional and the U, and whose real carriers often hop as small polarons."}}, "run_times": {"this_property": ["r²SCAN+U single point with band energies, 6 runs (44 atoms, 72 k-points, spin-polarised): from 56 s (bands at 1 k-point) to 8.4 min (bands at 320 k-points) on 16 vCPUs (Intel Xeon), summing to 24 min.", "BoltzTraP2, band interpolation and Boltzmann transport (44 atoms, 14 bands, 282 irreducible k-points): 5 s on 4 vCPUs (AMD EPYC).", "Together these used 6.3 vCPU-hours."]}}